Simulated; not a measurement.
{"material": "ZrO2 with uncompensated vacancies on 1.56% of the O sites, as a (111) film at +2% biaxial strain", "wanted": "its permittivity, stiffness and piezoelectric constants", "series": ["ZrO2 with n uncompensated anion vacancies, in a cell of 32 formula units, as a (111) film at +2% strain: the number n changes", "Fluorite oxides with 1 uncompensated anion vacancy, in a cell of 32 formula units, as a (111) film at +2% strain: the host changes", "ZrO2 with 1 uncompensated anion vacancy, in a cell of 32 formula units, as a (111) film: the strain changes"], "method": "Plane-wave PAW DFT in our DFT code, at 0 K, in a neutral periodic cell of 32 formula units, Zr32O63, with a smooth cutoff centred at 570 eV (510 in HSE06). Structures were searched with the learned potential PET-MAD, and relaxed on the forces of r²SCAN+rVV10. Vacancies and guest anions are on the lowest sites that a search of each stress-free phase found. The search for the tetragonal phase leans against forms in which Hf and Zr lose their eighth bond, so such a form can lie lower. The film is a bulk cell with no surfaces, whose plane is held at this strain from the same composition's stress-free polar phase (positive is tensile). It can stretch and shear out of that plane. The other phases are clamped to that plane, each in the lowest of the orientations that fit it best. One that wasn't found may last in an orientation that fits less well. Values in r²SCAN, PBEsol and LDA are each relaxed again in that functional, on its own lattice. Gaps are between the last filled and the first empty level on four k-points that include Γ, after a search for lower electronic states, and HSE06's are on the r²SCAN+rVV10 structures. Optical permittivities and Born charges are by perturbation theory, on k-points that our DFT code refines. The ions' harmonic response, the stiffness and the Berry phases are by finite differences on the k-point (¼, ¼, ¼).", "definitions": "Permittivities are relative and at fixed strain, stiffnesses are at fixed field, and piezoelectric constants are the proper ones. All are those of one domain, with no part from moving walls, hopping defects or a change of phase. Axes 1, 2 and 3 are x, y and z, which lie along or near each cell's a, b and c. In the polar phase a is the long axis, and c points along the polarisation as counted from the fluorite structure. The tetragonal phase has a cell like the fluorite's, and its fourfold axis is that of its largest shift, which is usually a. d33f is along the normal of the film, with the plane across it clamped. A mean is a third of the trace. Stiffnesses are the slopes of the stress in the strained state, and C13 is that of σ3. The effective polar frequency is that at which one vibration with all the Born charges' strength would give the ions' part of the permittivity. The shifts are means along axis 3, for a field or a strain along it, and linearity is tested only there. Coordinations are Hoppe's effective ones.", "known_errors": ["Mean errors of r²SCAN+rVV10 against measurements at room temperature, with marks that were set beforehand: monoclinic and polar fluorites' static permittivity, 17% on 4 values (mark 25%); bulk yttria-stabilised zirconia's static permittivity, 21% on 4 values (mark 20%) and 44% on 1 change with doping, which misses; doped tetragonal and cubic films' static permittivity, 41% on 6 values (mark 25%), which misses; yttria-stabilised zirconia's optical permittivity, 9% on 1 value (mark 10%).", "For HfO2 and its alloys alone, the sizes were off by these amounts: static permittivity −31 to +145% (8 values).", "For ZrO2 and its alloys alone, the sizes were off by these amounts: static permittivity −11 to +27% (6 values); optical permittivity +9% (1 value).", "Laboratories differ by up to about half on these permittivities. Stiffnesses, piezoelectric constants, strained films and uncompensated vacancies weren't checked against measurements.", "Against denser k-meshes, in one or two doped cells, the semilocal permittivities, stiffnesses and e33 moved by 0.2% at most, and the shears' e by under 2%, but the one k-point splits tetragonal HfO2's two equal principal values by up to 6%.", "In 16 polar cells VASP, along our DFT code's patterns of shifts, differed on average by 2.9% in the ions' part of ε33, 3.7% in e33 and 0.6% in C33.", "In 3 doped hafnias, the standard deviation between two or three quasi-random arrangements was 0 to 2% in the monoclinic phase's mean static permittivity, 1 to 5% in the polar one's, 18 to 39% in the tetragonal one's and 7 to 43% in e33.", "In 5 doped zirconias, the standard deviation between two or three quasi-random arrangements was 0 to 1% in the monoclinic phase's mean static permittivity, 1 to 10% in the polar one's, 2 to 7% in the tetragonal one's and 3 to 32% in e33."], "doubts": ["Some of these results are doubtful; see the notes after them."], "phases": {"polar orthorhombic (Pca2₁)": {"mean_static_permittivity": {"r²SCAN+rVV10": 27.7, "r²SCAN": 28.8, "PBEsol": 29.1, "LDA": 26.9}, "static_permittivity_normal_to_the_film": {"r²SCAN+rVV10": 26.5, "r²SCAN": 27.5, "PBEsol": 27.9, "LDA": 26.0}, "static_permittivity_11_22_33": {"r²SCAN+rVV10": [22.5, 29.7, 30.9], "r²SCAN": [22.8, 31.1, 32.4], "PBEsol": [24.0, 31.8, 31.6], "LDA": [22.7, 29.2, 28.9]}, "mean_optical_permittivity": {"r²SCAN+rVV10": 5.27, "r²SCAN": 5.24, "PBEsol": 5.79, "LDA": 5.79}, "e33_C_per_m2": {"r²SCAN+rVV10": -1.8, "r²SCAN": -1.74, "PBEsol": -1.7, "LDA": -1.8}, "e31_C_per_m2": {"r²SCAN+rVV10": -2.39, "r²SCAN": -2.84, "PBEsol": -2.21, "LDA": -1.61}, "e32_C_per_m2": {"r²SCAN+rVV10": -2.11, "r²SCAN": -2.2, "PBEsol": -1.99, "LDA": -1.8}, "e15_C_per_m2": {"r²SCAN+rVV10": -0.37, "r²SCAN": -0.43, "PBEsol": -0.37, "LDA": -0.26}, "e24_C_per_m2": {"r²SCAN+rVV10": 0.75, "r²SCAN": 0.75, "PBEsol": 0.81, "LDA": 0.81}, "d33f_pm_per_V": {"r²SCAN+rVV10": -0.95, "r²SCAN": -0.91, "PBEsol": -0.71, "LDA": -0.49}, "C11_C22_C33_GPa": {"r²SCAN+rVV10": [306, 363, 353], "r²SCAN": [274, 359, 354], "PBEsol": [302, 351, 341], "LDA": [347, 371, 353]}, "C23_C13_C12_GPa": {"r²SCAN+rVV10": [110, 81, 109], "r²SCAN": [108, 69, 94], "PBEsol": [109, 85, 110], "LDA": [118, 105, 134]}, "C44_C55_C66_GPa": {"r²SCAN+rVV10": [81, 70, 108], "r²SCAN": [79, 60, 101], "PBEsol": [75, 66, 103], "LDA": [80, 77, 115]}, "gap_eV": {"r²SCAN+rVV10": 1.57, "r²SCAN": 1.56, "PBEsol": 1.24, "LDA": 1.2, "HSE06": 2.2}, "lattice_constants_A": {"r²SCAN+rVV10": [5.315, 5.105, 5.109], "r²SCAN": [5.33, 5.116, 5.122], "PBEsol": [5.298, 5.094, 5.095], "LDA": [5.254, 5.059, 5.055]}, "what_explains_them_in_r²SCAN+rVV10": {"angles_deg": [91.4, 91.4, 91.3], "volume_per_cation_site_A3": 34.62, "density_g_per_cm3": 5.886, "by_element": {"Zr": {"coordination": 6.5, "bond_A": 2.153, "bader_charge_e": 2.65, "mean_born_charge_e": 5.33, "shift_against_O_pm_per_MV_per_cm": 1.07, "shift_against_O_pm_per_percent_of_strain": -1.3}, "O": {"coordination": 3.4, "bond_A": 2.153, "bader_charge_e": -1.35, "mean_born_charge_e": -2.71}}, "mean_stress_in_the_plane_GPa": 6.2, "anions'_mean_polar_shift_A": 0.272, "vacancies'_and_guest_anions'_sites": [{"what": "anion vacancy", "bonded_sites": ["Zr", "Zr", "Zr", "Zr"]}], "effective_polar_frequency_per_cm": 287, "ions'_part_of_the_permittivity_33": {"linear": 25.7, "between fields of ±1 MV/cm": 25.7}, "with_the_ions_clamped": {"e33_C_per_m2": 0.65, "C33_GPa": 401}, "ions'_part_of_e33_C_per_m2": {"linear": -2.45, "between strains of ±0.5%": -2.45}}}, "tetragonal (P4₂/nmc)": {"orientation": "It has its fourfold axis at about 55° to the film's normal.", "mean_static_permittivity": {"r²SCAN+rVV10": 69.2, "r²SCAN": 40.0, "PBEsol": 76.0, "LDA": 50.7}, "static_permittivity_normal_to_the_film": {"r²SCAN+rVV10": 31.8, "r²SCAN": 30.1, "PBEsol": 33.3, "LDA": 30.9}, "static_permittivity's_principal_values": {"r²SCAN+rVV10": [17.8, 41.9, 147.8], "r²SCAN": [18.6, 36.8, 64.7], "PBEsol": [19.0, 44.1, 165.1], "LDA": [19.2, 41.4, 91.5]}, "mean_optical_permittivity": {"r²SCAN+rVV10": 5.25, "r²SCAN": 5.18, "PBEsol": 5.76, "LDA": 5.8}, "gap_eV": {"r²SCAN+rVV10": 1.65, "r²SCAN": 1.62, "PBEsol": 1.31, "LDA": 1.15, "HSE06": 2.29}, "lattice_constants_A": {"r²SCAN+rVV10": [5.242, 5.113, 5.114], "r²SCAN": [5.26, 5.123, 5.13], "PBEsol": [5.22, 5.102, 5.102], "LDA": [5.163, 5.066, 5.066]}, "share_of_Hf_and_Zr_with_eight_bonds_of_those_that_vacancies_allow": {"r²SCAN+rVV10": 1.0, "r²SCAN": 0.43, "PBEsol": 1.0, "LDA": 1.0}, "what_explains_them_in_r²SCAN+rVV10": {"angles_deg": [91.2, 92.2, 92.1], "volume_per_cation_site_A3": 34.21, "density_g_per_cm3": 5.956, "by_element": {"Zr": {"coordination": 6.2, "bond_A": 2.148, "bader_charge_e": 2.66, "mean_born_charge_e": 5.36, "shift_against_O_pm_per_MV_per_cm": 3.71}, "O": {"coordination": 3.2, "bond_A": 2.148, "bader_charge_e": -1.35, "mean_born_charge_e": -2.72}}, "mean_stress_in_the_plane_GPa": 4.3, "anions'_mean_tetragonal_shift_along_a_b_c_A": [0.29, 0.0, 0.0], "vacancies'_and_guest_anions'_sites": [{"what": "anion vacancy", "bonded_sites": ["Zr", "Zr", "Zr", "Zr"]}], "effective_polar_frequency_per_cm": 171, "ions'_part_of_the_permittivity_33": {"linear": 90.0, "between fields of ±1 MV/cm": 86.9}}}, "monoclinic (P2₁/c)": {"orientation": "It has its long axis (when stress-free) at about 55° to the film's normal, its twofold axis at about 55° to the film's normal and the normal within its obtuse angle.", "mean_static_permittivity": {"r²SCAN+rVV10": 21.4, "r²SCAN": 21.7, "PBEsol": 22.2, "LDA": 21.0}, "static_permittivity_normal_to_the_film": {"r²SCAN+rVV10": 22.1, "r²SCAN": 22.5, "PBEsol": 22.9, "LDA": 21.5}, "static_permittivity's_principal_values": {"r²SCAN+rVV10": [18.1, 22.7, 23.4], "r²SCAN": [18.0, 23.3, 23.9], "PBEsol": [18.3, 23.7, 24.6], "LDA": [17.7, 22.1, 23.1]}, "mean_optical_permittivity": {"r²SCAN+rVV10": 5.25, "r²SCAN": 5.22, "PBEsol": 5.73, "LDA": 5.72}, "gap_eV": {"r²SCAN+rVV10": 1.73, "r²SCAN": 1.7, "PBEsol": 1.33, "LDA": 1.29, "HSE06": 2.36}, "lattice_constants_A": {"r²SCAN+rVV10": [5.12, 5.343, 4.972], "r²SCAN": [5.141, 5.352, 4.984], "PBEsol": [5.108, 5.335, 4.955], "LDA": [5.06, 5.301, 4.919]}, "what_explains_them_in_r²SCAN+rVV10": {"angles_deg": [90.2, 95.3, 90.8], "volume_per_cation_site_A3": 33.86, "density_g_per_cm3": 6.019, "by_element": {"Zr": {"coordination": 6.6, "bond_A": 2.14, "bader_charge_e": 2.64, "mean_born_charge_e": 5.28, "shift_against_O_pm_per_MV_per_cm": 0.62}, "O": {"coordination": 3.4, "bond_A": 2.137, "bader_charge_e": -1.34, "mean_born_charge_e": -2.68}}, "mean_stress_in_the_plane_GPa": -1.7, "vacancies'_and_guest_anions'_sites": [{"what": "anion vacancy", "bonded_sites": ["Zr", "Zr", "Zr", "Zr"]}], "effective_polar_frequency_per_cm": 342, "ions'_part_of_the_permittivity_33": {"linear": 17.6, "between fields of ±1 MV/cm": 17.6}}}}, "changes": {"from": "ZrO2 with uncompensated vacancies on 1.56% of the O sites, as a (111) film at 0% biaxial strain", "the polar phase's static permittivity normal to the film": {"r²SCAN+rVV10": 1.3, "r²SCAN": 1.6, "PBEsol": 1.4, "LDA": 1.3, "methods_agree_on_the_sign": "yes"}, "the polar phase's e33, in C/m²": {"r²SCAN+rVV10": 0.04, "r²SCAN": -0.1, "PBEsol": 0.03, "LDA": 0.18, "methods_agree_on_the_sign": "no"}, "the polar phase's d33 with its plane clamped, in pm/V": {"r²SCAN+rVV10": 1.31, "r²SCAN": 1.42, "PBEsol": 1.39, "LDA": 1.41, "methods_agree_on_the_sign": "yes"}, "the tetragonal phase's static permittivity normal to the film, with its fourfold axis at about 55° to the film's normal": {"r²SCAN+rVV10": -18.1, "r²SCAN": -27.3, "PBEsol": -19.7, "LDA": -10.4, "methods_agree_on_the_sign": "yes"}}, "r²SCAN+rVV10_structure_of_the_polar_phase": {"cell_A": [[10.629, -0.118, -0.135], [-0.122, 10.208, -0.135], [-0.122, -0.118, 10.216]], "fractional_positions": {"Zr": "0.9834 0.9912 0.9986; 0.9834 0.9899 0.5027; 0.0173 0.7533 0.7444; 0.0149 0.7580 0.2477; 0.9844 0.4903 0.0014; 0.9847 0.4886 0.4990; 0.0139 0.2569 0.7487; 0.0138 0.2566 0.2472; 0.7629 0.9939 0.7551; 0.7656 0.9955 0.2512; 0.7354 0.7594 0.0013; 0.7352 0.7579 0.5017; 0.7659 0.4948 0.7510; 0.7659 0.4949 0.2508; 0.7350 0.2590 0.0016; 0.7356 0.2570 0.5013; 0.4839 0.9909 0.0005; 0.4858 0.9903 0.5005; 0.5150 0.7578 0.7475; 0.5144 0.7581 0.2480; 0.4846 0.4909 0.0008; 0.4851 0.4899 0.5000; 0.5151 0.2587 0.7488; 0.5135 0.2579 0.2482; 0.2662 0.9951 0.7493; 0.2656 0.9939 0.2510; 0.2343 0.7577 0.0007; 0.2364 0.7579 0.4994; 0.2669 0.4932 0.7501; 0.2657 0.4945 0.2504; 0.2348 0.2583 0.0010; 0.2353 0.2576 0.4999", "O": "0.8848 0.8591 0.6321; 0.8622 0.8583 0.3742; 0.8859 0.8568 0.1171; 0.9323 0.5970 0.8281; 0.8201 0.5939 0.5736; 0.9339 0.5939 0.3241; 0.8181 0.5932 0.0737; 0.8622 0.3591 0.8743; 0.8867 0.3595 0.6255; 0.8614 0.3586 0.3743; 0.8860 0.3604 0.1255; 0.9322 0.0910 0.8238; 0.8196 0.0935 0.5713; 0.9343 0.0929 0.3248; 0.8189 0.0966 0.0768; 0.6141 0.8940 0.8747; 0.6353 0.8929 0.6236; 0.6130 0.8928 0.3749; 0.6358 0.8945 0.1246; 0.6865 0.6630 0.8191; 0.5698 0.6581 0.5727; 0.6820 0.6586 0.3221; 0.5683 0.6602 0.0710; 0.6133 0.3957 0.8750; 0.6365 0.3935 0.6245; 0.6123 0.3922 0.3750; 0.6353 0.3939 0.1246; 0.6819 0.1612 0.8230; 0.5694 0.1587 0.5734; 0.6817 0.1579 0.3220; 0.5686 0.1592 0.0724; 0.3599 0.8604 0.8740; 0.3869 0.8593 0.6246; 0.3624 0.8591 0.3738; 0.3861 0.8596 0.1246; 0.4352 0.5942 0.8241; 0.3193 0.5935 0.5729; 0.4336 0.5944 0.3244; 0.3188 0.5942 0.0731; 0.3621 0.3589 0.8741; 0.3868 0.3591 0.6244; 0.3614 0.3593 0.3740; 0.3858 0.3598 0.1250; 0.4336 0.0945 0.8244; 0.3189 0.0936 0.5736; 0.4334 0.0944 0.3254; 0.3186 0.0942 0.0739; 0.1054 0.8879 0.8754; 0.1368 0.8922 0.6240; 0.1127 0.8929 0.3754; 0.1362 0.8935 0.1246; 0.1840 0.6568 0.8212; 0.0705 0.6573 0.5690; 0.1824 0.6592 0.3205; 0.0701 0.6579 0.0736; 0.1124 0.3923 0.8745; 0.1363 0.3923 0.6240; 0.1125 0.3921 0.3744; 0.1360 0.3941 0.1242; 0.1810 0.1566 0.8228; 0.0700 0.1575 0.5733; 0.1823 0.1585 0.3210; 0.0680 0.1616 0.0709"}}, "notes_on_the_results": {"doubts": ["In r²SCAN the tetragonal cell has distorted with the cell's own period, and only 43% of the Hf and Zr that could have eight bonds keep them. That can halve its permittivity. The other methods are in a less distorted form.", "The methods disagree widely on the tetragonal phase's mean static permittivity: from 40.0 to 76.0."]}, "run_times": ["one phase's search with PET-MAD, and its r²SCAN+rVV10 relaxations in our DFT code, 3 runs (96 atoms): 53 to 91 s each on 4 vCPUs (AMD EPYC).", "r²SCAN+rVV10 single points in our DFT code with a vacancy on each distinct site, and relaxations with steps from PET-MAD, 3 runs (95 atoms): 290 to 429 s each on 4 vCPUs (AMD EPYC).", "one phase's r²SCAN+rVV10 relaxations in our DFT code as a clamped film, with starts and steps from PET-MAD, 3 runs (95 atoms): 478 to 796 s each on 8 vCPUs (AMD EPYC, Intel Xeon).", "r²SCAN+rVV10 relaxations and responses to fields and strains, for 3 phases, in our DFT code (95 atoms): 8,647 s on 16 vCPUs (Intel Xeon).", "the phases relaxed again in r²SCAN, in our DFT code, with steps from PET-MAD (95 atoms): 967 s on 8 vCPUs (Intel Xeon).", "r²SCAN relaxations and responses to fields and strains, for 3 phases, in our DFT code (95 atoms): 2,410 s on 16 vCPUs (AMD EPYC 9755).", "the phases relaxed again in PBEsol, in our DFT code, with steps from PET-MAD (95 atoms): 431 s on 8 vCPUs (Intel Xeon).", "PBEsol relaxations and responses to fields and strains, for 3 phases, in our DFT code (95 atoms): 1,364 s on 16 vCPUs (AMD EPYC).", "the phases relaxed again in LDA, in our DFT code, with steps from PET-MAD (95 atoms): 821 s on 8 vCPUs (Intel Xeon).", "LDA relaxations and responses to fields and strains, for 3 phases, in our DFT code (95 atoms): 958 s on 16 vCPUs (AMD EPYC).", "HSE06 single points in our DFT code, with a search for lower electronic states (95 atoms): 43 s on one H100."]}